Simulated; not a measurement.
{"formula": "Ni2PdNpO8", "space_group": "Cmmm", "property": "electric field gradients and quadrupole couplings", "method": {"name": "r²SCAN+U (U = 2.4 eV on Ni and 1 eV on Np)", "program": "our DFT code", "known_error": "In our tests on 74 crystals, none a known magnet or with a U, 83 quadrupole couplings lay typically 10% from the measured ones, but small ones can be far off, and in four salts with nearly degenerate d orbitals Fe's Mössbauer splittings were mostly 1.6 to 3 times too large."}, "notes": ["The gradients are for atoms at rest. Vzz is the tensor's principal value of largest size. A coupling is the size of eQVzz/h, for the isotope's tabulated quadrupole moment Q (Stone, IAEA, INDC(NDS)-0833, 2021). A site's number counts its element's sites in the structure's order.", "Spin–orbit coupling is left out, which can move the gradients at and beside Np. In our tests it moved some heavy elements' by next to nothing, and Bi's in Bi₂Se₃ by over half.", "The gradient at Ni is less sure than the known error says. In our repeats of gradients over 0.3 × 10²¹ V/m² that passed our other checks, our DFT code's and VASP's sizes differed by over a quarter at 17 of 48 sites of Ni and 12 of 44 of Ir, against 4% of all others.", "The gradients are those of the magnetic state, whose order, uneven filling of the orbitals or slight distortion can give a site a gradient or an asymmetry that the structure's symmetry forbids. Where it makes a site's atoms differ, the largest is given. An NQR line leaves out the hyperfine field of that order, which would split it.", "The remaining notes are on the crystal's structure and ground state.", "The ground state's moments on neptunium are the spins alone, without the orbital moments that spin–orbit coupling brings. The real moments on neptunium, and their order, may be quite different, or they may vanish.", "r²SCAN+U can choose the wrong magnetic order, or give one to a crystal that really has none."], "caution": "Some of these results are doubtful; see the notes after them.", "values": {"sites": {"Ni": {"Vzz_1e21_V_per_m2": 0.22, "asymmetry": 0.76, "isotope": "61Ni", "quadrupole_coupling_size_MHz": 0.881, "highest_NQR_line_MHz": 0.481}, "Pd": {"Vzz_1e21_V_per_m2": null}, "Np": {"Vzz_1e21_V_per_m2": null}, "O1": {"Vzz_1e21_V_per_m2": 7.28, "asymmetry": 0.03, "Vzz_axis": "along a (towards a neighbouring Pd)", "isotope": "17O", "quadrupole_coupling_size_MHz": 4.5, "highest_NQR_line_MHz": 1.35}, "O2": {"Vzz_1e21_V_per_m2": -6.9, "asymmetry": 0.47, "Vzz_axis": "along b", "isotope": "17O", "quadrupole_coupling_size_MHz": 4.27, "highest_NQR_line_MHz": 1.23}, "O3": {"Vzz_1e21_V_per_m2": -11.1, "asymmetry": 0.96, "Vzz_axis": "along a", "isotope": "17O", "quadrupole_coupling_size_MHz": 6.88, "highest_NQR_line_MHz": 1.83}}}, "structure": {"cell": {"a": 6.425, "b": 6.699, "c": 6.182}, "sites": [["Ni", "4k", 0, 0, 0.2415], ["Pd", "2b", 0.5, 0, 0], ["Np", "2c", 0.5, 0, 0.5], ["O", "4g", 0.1972, 0, 0], ["O", "4h", 0.1873, 0, 0.5], ["O", "8n", 0, 0.3016, 0.2424]], "relaxed_in": "r²SCAN+U (U = 2.4 eV on Ni and 1 eV on Np)", "starting_structure": "a calculated one from the Alexandria database"}, "ground_state": {"method": "r²SCAN+U", "program": "our DFT code", "energy_above_hull_meV_per_atom": 96, "magnetic_order": "ferromagnetic"}, "notes_on_the_results": {"notes": ["In 10²¹ V/m², Vzz comes out as −3.11 (asymmetry 0.01) at Pd. That isn't given as a value, since it's what is left of large parts that cancel, on which our codes have disagreed.", "In 10²¹ V/m², Vzz comes out as +38.8 (asymmetry 0.43) at Np. That isn't given as a value, since the f shell may be partly filled, and this calculation can't be relied on for which of its orbitals are filled.", "By Löwdin's projections, O1's p orbital along the axis of Vzz holds 1.51 electrons, and the two across it 1.66 each on average; O2's p orbital along the axis of Vzz holds 1.71 electrons, and the two across it 1.55 each on average; O3's p orbital along the axis of Vzz holds 1.77 electrons, and the two across it 1.51 each on average. These counts move charge from anions to cations, so they compare only between sites with like neighbours, and to about 0.03 electron. In our tests such counts followed large changes of a gradient, but not always those of about 10%.", "At Ni, a coarser mesh of k-points may change the gradient by up to a quarter, or by 0.04 × 10²¹ V/m² where it is small.", "Where the asymmetry is near 1, Vzz's sign and axis say little.", "The remaining notes are on the crystal's structure and ground state.", "The electrons with a U may settle in several states, and this is the lowest that a search found in this cell.", "The crystal comes out as a metal with its U, which suits insulators: a U favours moments, and an order of charges or orbitals that would open a gap can be missed."]}, "run_times": {"this_property": ["Our DFT code, r²SCAN+U single point with electric field gradients, 2 runs (12 atoms, spin-polarised): 25 s (640 k-points) and 43 s (1,372 k-points) on 16 vCPUs (AMD EPYC).", "Our DFT code, r²SCAN+U single point (12 atoms, 640 k-points, spin-polarised): 58 s on 16 vCPUs (Intel Xeon).", "Together these used 34 vCPU-minutes."]}}